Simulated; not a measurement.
{"formula": "SrS3", "space_group": "P-42_1m", "property": "point defect", "of": {"defect": "S vacancy", "site": ["S", "4e", 0.1846, 0.6846, 0.4734]}, "method": {"name": "r²SCAN supercell at one k-point, searched from several starting structures in PBEsol, corrected for its size, and set against HSE06's band edges", "program": "VASP 6.6.1, with our DFT code for the band edges and the permittivity, and pydefect 0.10.1 for the correction", "known_error": "Seven anion vacancies' levels were 0.6 eV from measured ones on average; formation energies were 0.5 eV off for Schottky and Frenkel pairs, nearly all in halides, and a like calculation of neutral oxygen vacancies was 0.8 eV off."}, "notes": ["Charges from +2 to −2 were calculated, in a supercell of 48 atoms whose images lie 9.5 Å apart. There, at one mean-value k-point, away from Γ, VASP relaxed nine defect structures with PBEsol, and then, with r²SCAN, the best at each charge that the defect held. A relaxation stops, often at its first step in the second functional, once it is predicted to gain under 4 meV more in the first or 8 meV in the second, and that gain is counted. One that runs out of steps may have up to 50 meV left. The size correction (after Kumagai and Oba) uses a static permittivity of 11.3 to 14.2 by axis. Of two sites it is on the one that is lowest at a charge of 0, by 0.09 eV in PBEsol. Its other charges were started only there, and on another site its levels may differ.", "The remaining notes are on the crystal's structure and ground state.", "The gap in r²SCAN is typically 20 to 30% too narrow, by our tests."], "caution": "Some of these results are doubtful; see the notes after them.", "values": {"host_band_gap_eV": 2.59, "stable_charges": [1, 0, -1], "further_charges_may_be_stable": true, "transition_levels": [{"charges": "+1/0", "above_valence_band_eV": 0.46, "below_conduction_band_eV": 2.12}, {"charges": "0/-1", "above_valence_band_eV": 2.31, "below_conduction_band_eV": 0.28}], "formation_energy_with_fermi_level_at_valence_band_top_eV": {"+2": 0.66, "+1": 0.4, "0": 0.86, "-1": 3.17}, "formation_energy_with_fermi_level_in_mid_gap_eV": 0.86, "growth_for_these_energies": {"favours_the_defect": "most", "chemical_potentials_from_elements_at_0_K_eV": {"S": 0.0}, "in_equilibrium_with": ["the phases into which the crystal would decompose, in its place", "elemental S"]}, "unpaired_electrons": {"+1": 1, "0": 0, "-1": 1}, "capture_of_a_carrier": {"charge_before": 1, "captures": "electron", "zero_phonon_line_eV": 2.12, "relaxation_energy_eV": 0.31, "mean_phonon_energy_meV": 32, "huang_rhys_factor": 9.8, "classical_barrier_to_nonradiative_capture_eV": 2.67, "emission_peak_if_radiative_eV": 1.82, "emission_width_at_300_K_eV": 0.31}}, "structure": {"cell": {"a": 6.752, "c": 3.961}, "sites": [["Sr", "2a", 0, 0, 0], ["S", "2c", 0, 0.5, 0.1936], ["S", "4e", 0.1846, 0.6846, 0.4734]], "relaxed_in": "r²SCAN", "starting_structure": "a calculated one from the Materials Cloud three-dimensional crystals database, as copied in the data set Massive Atomic Diversity"}, "ground_state": {"method": "r²SCAN", "program": "our DFT code", "energy_above_hull_meV_per_atom": 40, "magnetic_order": "none"}, "notes_on_the_results": {"notes": ["Aligned by the mean electrostatic potential, HSE06's valence-band top lies 0.45 eV below r²SCAN's, and its conduction-band bottom 0.25 eV above r²SCAN's, whose gap is 1.89 eV with the supercell's settings. Unless it is said below, a deep level stays put while those edges move, so its depth changes by that edge's shift.", "At a charge of 0, its nearest S (at first 2.08 Å away) moves about 0.1 Å inwards. At a charge of −1, with one unpaired electron and 81% of the atoms' spin on two S, its nearest S (at first 2.08 Å away) moves about 0.15 Å outwards. At a charge of +1, with one unpaired electron and 52% of the atoms' spin on two S, its nearest S (at first 2.08 Å away) moves by under 0.05 Å on average.", "These energies put the crystal 40 meV per atom above its competing phases of other formulas, so it is taken as level with them, which narrows the chemical potentials' range or fixes them.", "At a charge of +1 the defect can capture an electron from the conduction-band bottom, which frees 2.12 eV. The atoms then move, by 2.3 amu^½ Å in mass-weighted distance, and give 0.31 eV to phonons, so the emission peaks at 1.82 eV. Of that relaxation, 0.16 eV is the correction for the cell's size, mostly for the ions' polarisation beyond it. The motion and its forces are only those within the cell. By the forces that set off that motion, the phonons' mean energy is 32 meV, and so the Huang–Rhys factor is 9.8. That makes the band 0.23 eV wide at half its height in the cold, and 0.31 eV at 300 K. The two states' parabolas cross 2.7 eV up, which is the classical barrier to capture without light. Any error in HSE06's gap passes into these energies. Stiff modes rule the phonons' mean energy, so the Huang–Rhys factor is a lower bound. The electron is taken from its band's edge, though by this method it first traps itself in this crystal, by 0.47 eV, which would lower the zero-phonon line by as much. In our tests in GaN, this method's emission peaks were 0.15 to 0.9 eV too low.", "A separate search, for the crystal's doping limits, found this defect lower, with a formation energy at the valence-band top of 2.67 eV at a charge of −1, 4.53 eV at −2, 7.32 eV at −3 and 10.77 eV at −4, though perhaps on another site. So a stable charge or a level may be missing or wrong here.", "At a charge of +2, where it isn't stable, the last carriers may be the band's own, which only so small a cell holds near the defect. By this method, the last electron at a charge of −1 is bound hardly more deeply, if at all, than one that traps itself in the perfect crystal, which gains 0.47 eV with its self-interaction avoided. So it may belong or pass to the host, and that charge may not be stable. HSE06 often makes so wide a gap too narrow, by a few tenths of an eV or, in the widest, by over 2 eV, so levels may lie further from one edge or both than is given, and one just inside the true gap may be missed. The edges' error also passes into the formation energies of charged states, and of those with a shallow or localised carrier.", "The remaining notes are on the crystal's structure and ground state.", "Another structure of this formula, one from the Materials Project in space group Aea2, lies 7 meV per atom below the crystal."]}, "run_times": {"this_property": ["Our DFT code, r²SCAN single point (8 atoms, 48 k-points): 5 s on 4 vCPUs (AMD EPYC).", "Our DFT code, HSE06 single point with band energies (8 atoms, 54 k-points, bands at 3 k-points): 29 s on 16 vCPUs (AMD EPYC).", "Our DFT code, r²SCAN single point with band energies (8 atoms, 108 k-points, bands at 4 k-points): 8 s on 4 vCPUs (AMD EPYC).", "Our DFT code, r²SCAN DFPT Γ-point phonons, permittivity and Born charges with their ground state (8 atoms, 80 k-points, further k-points of its own for the field's response): 18 s on 16 vCPUs (AMD EPYC).", "pydefect, finite-size charge corrections, 11 runs: 2 to 3 s each on 4 vCPUs (AMD EPYC), summing to 23 s.", "Its runs, timed or not, include those on the perfect crystal, and any on an element, but not those behind its hull of competing phases."]}}